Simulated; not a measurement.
{"formula": "Ce4CI2Br3", "space_group": "C2/m", "property": "magnetic ground state among collinear orders", "method": {"name": "r²SCAN+U (U = 1 eV on Ce)", "program": "dft", "known_error": "On oxides and halides of Ce and uranium we have tested it on only two measured magnets, which are too few to give its error."}, "notes": ["The moments are spins alone, and a site's is that within a sphere whose radius is about 0.4 of its atom's shortest bond.", "A label such as Ce1 counts that element's sites, in the structure's order.", "The values with spin–orbit coupling rest on a further run, with no atom moved and the spins started along c. All the others leave it out. A small change in Ce's spin doesn't show that the coupling matters little."], "caution": "Some of these results are doubtful; see the notes after them.", "values": {"magnetic_order": "antiferromagnetic", "kind_of_order_is_decided_in_this_method": false, "net_moment_μB_per_formula_unit": 0.0, "site_moments_μB": {"Ce1": [0.99, -0.99], "Ce2": [1.01, -1.01], "C": [0.04, -0.04]}, "with_spin_orbit": {"sizes_of_spin_moments_μB": {"Ce": 0.99}}, "without_it_on_the_same_k_points": {"sizes_of_spin_moments_μB": {"Ce": 1.0}}, "list_of_orders": [{"order": "spins opposed in none of the Ce2–Ce2 pairs at 3.52 Å, half of the Ce1–Ce2 pairs at 3.70 Å, none of the Ce2–Ce2 pairs at 5.02 Å, all of the Ce1–Ce1 pairs at 5.13 Å, none of the Ce2–Ce2 pairs at 6.44 Å and half of the Ce1–Ce2 pairs at 6.73 Å", "energy_meV_per_magnetic_atom": -12.3}, {"order": "spins opposed in all of the Ce2–Ce2 pairs at 3.52 Å, half of the Ce1–Ce2 pairs at 3.70 Å, all of the Ce2–Ce2 pairs at 5.02 Å, 2/3 of the Ce1–Ce1 pairs at 5.13 Å, none of the Ce2–Ce2 pairs at 6.44 Å and half of the Ce1–Ce2 pairs at 6.73 Å", "energy_meV_per_magnetic_atom": -5.7}, {"order": "spins opposed in none of the Ce2–Ce2 pairs at 3.52 Å, none of the Ce1–Ce2 pairs at 3.70 Å, none of the Ce2–Ce2 pairs at 5.02 Å, 2/3 of the Ce1–Ce1 pairs at 5.13 Å, none of the Ce2–Ce2 pairs at 6.44 Å and all of the Ce1–Ce2 pairs at 6.73 Å", "energy_meV_per_magnetic_atom": -0.6}, {"order": "parallel spins", "energy_meV_per_magnetic_atom": 0}, {"order": "spins opposed in none of the Ce2–Ce2 pairs at 3.52 Å, none of the Ce1–Ce2 pairs at 3.70 Å, all of the Ce2–Ce2 pairs at 5.02 Å, 2/3 of the Ce1–Ce1 pairs at 5.13 Å, all of the Ce2–Ce2 pairs at 6.44 Å and all of the Ce1–Ce2 pairs at 6.73 Å", "energy_meV_per_magnetic_atom": 0.7}]}, "structure": {"cell": {"a": 19.048, "b": 4.047, "c": 8.499, "beta": 102.75}, "sites": [["Ce", "4i", 0.1375, 0, 0.0725], ["Ce", "4i", 0.501, 0, 0.7942], ["C", "2a", 0, 0, 0], ["I", "4i", 0.3264, 0, 0.1966], ["Br", "2c", 0, 0, 0.5], ["Br", "4i", 0.341, 0, 0.6596]], "relaxed_in": "r²SCAN+U (U = 1 eV on Ce)", "starting_structure": "a calculated one from the Open Quantum Materials Database"}, "ground_state": {"method": "r²SCAN+U", "program": "dft", "energy_above_hull_meV_per_atom": 2}, "notes_on_the_results": {"notes": ["By their coarse meshes of k-points, the list's energies can be several meV off.", "One compound that might be among its lowest competing phases, Ce₁₀C₄I₁₅ (structure by analogy, space group P-1, with 29 atoms in its primitive cell), went uncalculated, so the energy above the hull may be too low.", "The magnetic order is undecided, since the lowest states are too close to rank with confidence. One of them has a net moment of 2.6 μB per formula unit, and the values are for another. Spins are opposed in all of the Ce2–Ce2 pairs at 3.51 Å and in half of the Ce1–Ce2 pairs at 3.70 Å. The pairs that I or Br bridges at over 140° are Ce–Br–Ce at 6.43 Å (180°), all parallel; and Ce–I–Ce at 6.73 Å (164°), all parallel.", "This is the lowest state found from 27 collinear starts. The list's distances and energies, per Ce, are from rougher runs with fewer k-points, on the structure relaxed from parallel spins. The order that ends lowest has all of Ce2–Ce2 at 3.52 Å, half of Ce1–Ce2 at 3.70 Å, all of Ce2–Ce2 at 5.02 Å, 1/3 of Ce1–Ce1 at 5.13 Å, none of Ce2–Ce2 at 6.44 Å and none of Ce1–Ce2 at 6.73 Å opposed. With the two compared states relaxed and with the full k-points, this state lies 8.7 meV per Ce below parallel spins. The order that is lowest in the list ends 0.3 meV per Ce above this one. The list leaves out further states, from +0.2 up.", "The electrons with a U may settle in several states, and this is the lowest that a search found in this cell. The orbitals with a U have less symmetry than the starting structure, and the atoms were free to follow. The moment on Ce is the spin alone, without the orbital moment, which opposes the spin and is usually larger.", "The crystal comes out as a metal with its U, which suits insulators: a U favours moments, and an order of charges or orbitals that would open a gap can be missed."]}}